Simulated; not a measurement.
{"property": "migration barrier of a dopant or an impurity", "host": "AlAs", "host_structure": "zinc-blende", "guest": "B", "defect": "interstitial B", "charge": -1, "unpaired_electrons": 0, "choice_of_charge": "A rough first look in r²SCAN tried the charges +3, +1 and −1. This one was taken as the lowest of those over part of the gap. It needn't be the stable one at a given Fermi level.", "definition": "The highest point of the lowest path that was found on which the guest can travel without end in at least one direction, counted from the defect's lowest form (a form is a relaxed local minimum), at a fixed charge and spin. As for diffusion in equilibrium, the path needn't pass through that form, though a guest that starts there has to get out of it first. The guest may take a host atom's site while that atom stays beside it (within 3.3 Å for the lowest form, unless the path has a lower one, and about 4.7 Å on the way, or 0.3 Å more in the larger cell). It leaves out the energy to form the defect, and any trapping at others.", "method": "Plane-wave PAW DFT in our DFT code, on the host's r²SCAN lattice, with the supercell fixed and all atoms free. Forms were relaxed from many starts and joined by climbing-image elastic bands, in r²SCAN at 420 eV, in 64 sites with 2×2×2 k-points. The search then went on from its low forms and hops in 216 sites with one mean-value k-point. In all it took 183 relaxations and 133 bands in r²SCAN. r²SCAN's barrier is from single points on the deciding structures, at 520 eV with 2×2×2 k-points. HSE06's adds to each of those the change from r²SCAN to HSE06 in the 64-site cell, where both relaxed the forms and the bands. HSE06 had no search of its own. The barrier has no spin polarisation. Single points at 420 eV, with the searches' k-points, then tested the lowest form and the highest saddle against r²SCAN's triplet and, if that lay under 2.5 eV above, against a start with opposite spins. Warnings about magnetism can come from those. A charged cell has a uniform background, and no correction, which would nearly cancel in a barrier. There is no zero-point, thermal, spin–orbit or added dispersion term.", "known_errors": "Against measured barriers of interstitials, r²SCAN missed 13 in covalent semiconductors, mostly silicon, by 0.11 eV on average (at worst 0.75 too low); 5 of H, Li and He in TiO₂, SnO₂ and In₂O₃ by 0.42 eV on average (at worst 1.15 too low); and 10 loosely measured ones, most in nitrides, by 0.43 eV on average (at worst 1.15 too low). HSE06 did about as well. None was of a halogen or in HfO₂, ZrO₂ or Al₂O₃, and a measured barrier can include trapping or be along a harder direction. The search can miss a lower form or path. A second one, with other random starts and twice the effort, moved 3 of 97 barriers by over 0.1 eV. VASP, on the same structures, came within 0.02 eV of 18 r²SCAN barriers of closed-shell defects in hosts with a gap, on average, and 0.11 at worst.", "migration_barrier_eV": {"r2SCAN": 0.43, "HSE06": 0.42}, "r2SCAN_barrier_is_for_travel": "in all three dimensions", "directions": {"about": "These are r²SCAN's as relaxed, and those by extent count from form A. Directions and planes are in the conventional cell, and stand for their equivalents, which together may span more dimensions than one path does. All but the lowest had a lighter search, and so are upper bounds.", "r2SCAN_barriers_by_extent_of_travel_eV": {"in all three dimensions": 0.44}}, "path": {"about": "Structures and energies here are r²SCAN's as relaxed, before the final single points, and energies count from form A. A letter stands for all of a form's copies by symmetry, and a hop may be taken either way. Up to five of the lowest forms are listed, with those on the path. Other atoms than those named may lie well off their sites.", "forms": {"A": {"r2SCAN_energy_eV": 0.0, "is": "B between the sites, with a displaced As atom 2.0 Å from it. Nearest to the guest are 1 As at 1.98 Å and 2 Al at 2.03 to 2.09 Å."}, "B": {"r2SCAN_energy_eV": 0.08, "is": "B between the sites. Nearest to the guest are 2 Al at 2.00 to 2.15 Å and 2 As at 2.10 to 2.12 Å."}, "C": {"r2SCAN_energy_eV": 0.15, "is": "B on a site of As, with a displaced As atom 2.1 Å from it. Nearest to the guest are 4 Al at 2.15 to 2.27 Å and 1 As at 2.15 Å."}, "D": {"r2SCAN_energy_eV": 0.21, "is": "B between the sites. Nearest to the guest are 1 Al at 2.03 Å, 1 As at 2.04 Å and 2 Al at 2.25 to 2.31 Å."}, "E": {"r2SCAN_energy_eV": 0.25, "is": "B between the sites. Nearest to the guest are 1 Al at 2.01 Å, 2 As at 2.24 to 2.25 Å and 2 Al at 2.28 Å."}, "F": {"r2SCAN_energy_eV": 0.26, "is": "B 0.6 Å from a site of As, with a displaced As atom 1.9 Å from it. Nearest to the guest are 1 As at 1.91 Å and 3 Al at 2.10 to 2.11 Å."}}, "hops": [{"hop": 1, "between": ["A", "F"], "largest_moves": "As by 1.2 Å and B by 0.8 Å", "r2SCAN_energies_along_it_eV": [0.01, 0.08, 0.28, 0.44, 0.3, 0.22], "is_the_highest": true}, {"hop": 2, "between": ["B", "A"], "largest_moves": "Al by 1.3 Å, B by 1.3 Å and As by 1.1 Å", "r2SCAN_energies_along_it_eV": [0.08, 0.13, 0.29, 0.25, 0.1, 0.01]}], "a_sequence_of_hops_that_repeats": [1, 1, 2, 2], "at_the_highest_saddle": "Nearest to the guest are 1 As at 1.90 Å and 3 Al at 2.07 to 2.32 Å."}, "other_spins_with_energies_over_this_lowest_form": [{"unpaired_electrons": 2, "lowest_form_eV": {"r2SCAN_in_the_smaller_cell": 0.23}, "top_of_its_path_eV": {"r2SCAN_in_the_smaller_cell": 0.61}}], "r2SCAN_as_relaxed_by_sites_in_the_supercell_eV": {"64": 0.42, "216": 0.45, "64, for the larger cell's form and saddle": 0.5}, "structures": {"about": "The cells are the host's r²SCAN ones. The atoms are those within 4.5 Å of the guest, in Å from it, as r²SCAN relaxed them. The saddle needn't lie beside the lowest form.", "space_group": "F-43m (216)", "conventional_cell_ang": [[5.678, 0.0, 0.0], [0.0, 5.678, 0.0], [0.0, 0.0, 5.678]], "supercell_ang": [[0.0, 0.0, 17.034], [17.034, 0.0, 0.0], [0.0, 17.034, 0.0]], "lowest_form": ["B 0.00 0.00 0.00", "As -0.53 -1.80 -0.61", "Al 1.39 0.57 1.37", "Al -1.41 0.61 -1.42", "Al -1.53 -2.65 1.39", "Al 1.45 -2.67 -1.57", "As -0.05 1.91 2.84", "As 2.86 1.90 -0.08", "As -2.98 1.91 -0.06", "As -0.03 1.89 -3.00", "Al -1.48 3.24 1.35", "Al 1.38 3.24 -1.51", "As 2.77 -0.99 2.74", "As -2.85 -1.02 2.72", "As 2.77 -1.03 -2.89", "As -2.85 -0.91 -2.88", "Al -1.45 0.41 4.17", "Al 4.20 0.40 -1.48"], "highest_saddle": ["B 0.00 0.00 0.00", "As -0.26 1.36 -1.29", "Al -1.54 -1.15 0.76", "Al 1.17 1.53 0.87", "Al 0.98 -0.93 -1.88", "As -0.31 -2.57 2.31", "As 2.48 -2.42 -0.59", "As 2.67 0.34 2.37", "As -3.08 0.32 2.12", "As -0.27 3.14 2.16", "Al -2.08 2.01 -2.59", "Al 1.13 -1.09 3.64", "As -3.14 -2.44 -0.64", "As 2.52 3.15 -0.55", "Al 1.09 -3.89 0.81", "Al 3.96 -1.05 0.83", "As -0.35 -2.39 -3.42", "As 2.44 0.39 -3.44", "Al -1.72 1.77 3.57"]}, "warnings_in_any_run_including_those_set_aside": {"cutoff_below_recommended": "The cutoff of 420 eV is below the recommended 500 eV.", "neb_end_point": "The last end point has a residual force of 0.081 eV/Å, so the barrier from this end point is underestimated.", "lost_moment": "An atom or the cell lost its initial magnetic moment.", "changed_spin": "The magnetic moment of an atom or the cell changed by 0.2 Bohr magnetons between two SCF runs.", "barrier_in_doubt": "The path is highest at an end point, so it has no barrier, to the accuracy of force_tolerance.", "neb_electronic_states": "The barrier may be based on energies from two different electronic states."}, "run_times": ["a first look at one charge, with several r²SCAN relaxations side by side, in our DFT code (65 atoms): 797 s on 16 vCPUs (AMD EPYC).", "a stretch of the search, which is many r²SCAN relaxations and elastic bands, in our DFT code, 13 runs (65 to 217 atoms): 2,746 to 7,653 s each on 16 vCPUs (AMD EPYC).", "r²SCAN single point, in our DFT code, 6 runs (65 atoms): 28 to 52 s each on 16 vCPUs (AMD EPYC).", "r²SCAN single point, at the higher cutoff and on the finer mesh, in our DFT code, 7 runs (217 atoms): 306 to 392 s each on 16 vCPUs (AMD EPYC).", "relaxations in r²SCAN and then in HSE06, in our DFT code, 3 runs (65 atoms): 156 to 267 s each on 16 vCPUs (AMD EPYC).", "elastic bands in r²SCAN and then in HSE06, with their ends' relaxations, in our DFT code, 4 runs (65 atoms): 1,244 to 2,893 s each on 16 vCPUs (AMD EPYC).", "HSE06 single point, in our DFT code (65 atoms): 169 s on 16 vCPUs (AMD EPYC).", "r²SCAN single points that test a closed shell against spin-polarised states, in our DFT code (217 atoms): 878 s on 16 vCPUs (AMD EPYC).", "r²SCAN and HSE06 single points that test a closed shell against spin-polarised states, in our DFT code, 2 runs (65 atoms): 1,175 to 1,393 s each on 16 vCPUs (AMD EPYC)."]}